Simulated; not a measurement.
{"material": "amorphous SiO₂/largely crystalline HfO₂ with an oxide layer of 50% Hg and 50% Zr", "family": "dipole layers between amorphous silica and largely crystalline hafnia", "design": {"dopant": "Zr", "codopant": "Hg", "share": 50}, "added_cations_1e14_per_cm2": {"Hg": 3.63, "Zr": 3.63}, "method": "Learned potentials made this structure. NEP89 quenched the two films, and PET-MAD relaxed them, and then, with every mass set to 25 u, melted the middle of the stack at 5000 K, held it at 3200 K for 4.5 ps, cooled it to 1400 K in 9 ps and then to 100 K, and relaxed it. r²SCAN at 500 eV (PAW, Γ point, dipole correction) then relaxed it for up to 12 steps, towards 0.12 eV/Å. Atoms tagged 0 stayed where the potentials put them, and those tagged 2 moved as one body. The undoped stacks' and crystalline oxides' values were calculated beforehand in the DFT code, with the same PAW files. A threshold shift is the vacuum step of a blank, which is the same stack with a layer of HfO₂, less this stack's.", "check_against_measurements": "This method missed its check: for six elements, differences between mean shifts were 0.32 V off, where 0.25 was allowed and predicting no change gives 0.44. That supports a large change's direction, and not its size. The other quantities are unchecked. No measured shift was compared for Hg. No measured shift was compared for Zr.", "limits": "There is no silicon channel, gate metal or fixed charge, and the layer was put at the interface by hand. The potentials have no explicit long-range electrostatics. PET-MAD's energies favour large dipoles more than r²SCAN's do, so it probably exaggerates differences between layers. The slab's free faces can set its gap. The melt's height is fixed by an assumed volume for each oxide, which the added thickness mostly repeats.", "note": "This is one small glass. Its step scatters from glass to glass by 0.6 to 1.2 V, depending on the layer, so only the mean of many is a prediction. A state's shares are as the DFT code divides it among the atoms, and another division would give other shares.", "zero_of_the_shifts": "The blank only adds HfO₂ to HfO₂, which should shift nothing, yet its vacuum step lies 0.26 ± 0.05 V from that of the stack with no layer, for an unknown cause. So the zero of these shifts is unsure by about that much, and those from the blank were mostly more negative than the measured ones.", "r2SCAN": {"vacuum_step_hafnia_less_silica_eV": -1.188, "slab_gap_eV": 0.821, "highest_filled_state_shares": {"O": 0.95, "Si": 0.01, "Hf": 0.02, "Zr": 0.01, "Hg": 0.0}, "lowest_empty_state_shares": {"O": 0.5, "Si": 0.0, "Hf": 0.02, "Zr": 0.02, "Hg": 0.46}, "threshold_shift_V": 0.414, "largest_force_left_eV_per_angstrom": 0.741, "dopants": {"Hg": {"effective_coordination_number": 2.36, "oxygen_bond_angstrom": 2.111, "share_of_its_oxygens_on_Si": 0.11, "share_of_its_oxygens_on_Hf": 0.78}, "Zr": {"effective_coordination_number": 5.14, "oxygen_bond_angstrom": 2.048, "share_of_its_oxygens_on_Si": 0.24, "share_of_its_oxygens_on_Hf": 0.76}}, "Si_O_Si_bridges": 45, "oxygens_on_one_Si": 6, "O_O_bonds": 0}, "structure_from_the_learned_potentials": {"cell_angstrom": [10.5, 10.5, 29.0], "elements": "O O O O O O Si O O O O Si O Si O O O O O O Si Si O O O Si O O Si Si O O Si O O O Si Si O O O Si O Si O Si O O O O O Si Si Si O O Si Si O Si O Si O Si O O O Si O O O Si O O O Hf O O O Hf Hf Hf O O O Hf Hf O O O O O O O O O O O Hf O O Hf O Hf O Hf O O Hf Hf O O Hf O O Hf Hf Hf O O O O O Hf Hf Hf O O O O O O Hf O O O Hf Hf O O Hf Hf O O O Zr Hg O Zr O O Hg O Zr O Zr Hg O O Hg O O O O", "tags": "10001101011011010100010001101011110100110100101110011000110110110010001012112222121121221212222111111221211221212112211222212111121221121112221211111111111111111111", "positions_angstrom": [[0.21, 2.821, 11.932], [0.661, 9.747, 8.112], [6.392, 0.08, 5.847], [7.056, 6.276, 7.737], [8.907, 0.973, 11.82], [6.637, 4.488, 9.726], [3.548, 4.322, 8.359], [9.23, 2.572, 14.045], [1.014, 5.761, 5.489], [1.524, 9.724, 10.676], [6.974, 4.789, 12.551], [2.032, 4.522, 5.788], [3.949, 6.425, 11.737], [7.036, 9.068, 9.83], [0.21, 8.219, 5.994], [8.566, 1.939, 9.36], [8.786, 9.761, 6.837], [3.587, 5.414, 9.502], [6.623, 9.384, 8.262], [3.448, 2.837, 9.006], [7.683, 5.137, 8.668], [4.958, 7.745, 11.702], [4.848, 4.446, 7.39], [6.923, 8.059, 5.912], [3.56, 4.6, 5.136], [10.357, 5.883, 9.431], [4.792, 3.96, 11.464], [0.083, 6.417, 7.901], [1.473, 0.118, 9.335], [8.781, 2.547, 7.862], [8.594, 8.659, 10.156], [2.314, 4.032, 11.329], [2.677, 9.871, 11.849], [5.822, 7.654, 13.049], [0.452, 0.403, 5.734], [0.324, 0.609, 13.531], [10.4, 6.648, 6.291], [6.131, 1.59, 6.415], [0.454, 4.366, 9.671], [10.105, 8.824, 12.476], [1.228, 3.154, 5.339], [1.076, 3.168, 10.625], [7.602, 1.926, 6.974], [0.953, 1.858, 6.3], [0.218, 7.037, 10.527], [5.069, 4.354, 5.783], [8.769, 5.785, 9.637], [6.002, 7.956, 10.434], [6.851, 2.459, 11.322], [2.431, 1.623, 6.91], [10.278, 2.245, 7.354], [9.893, 1.755, 12.847], [7.815, 1.345, 10.7], [3.51, 1.493, 8.102], [5.62, 2.829, 5.463], [5.017, 1.381, 7.568], [9.492, 7.86, 11.314], [6.413, 4.007, 11.293], [8.871, 6.285, 5.804], [3.613, 4.984, 11.07], [1.105, 1.713, 9.752], [7.275, 6.494, 6.146], [8.512, 6.879, 12.072], [0.518, 9.493, 13.636], [2.263, 4.556, 7.4], [8.531, 4.134, 7.73], [6.874, 0.058, 10.467], [10.399, 9.663, 6.667], [6.222, 5.468, 5.391], [3.064, 0.186, 8.911], [2.079, 9.224, 13.223], [7.186, 9.444, 6.726], [0.506, 6.599, 20.197], [3.982, 10.238, 23.851], [8.051, 3.831, 16.543], [9.353, 7.598, 19.522], [9.218, 2.591, 21.85], [7.478, 7.798, 23.806], [7.484, 10.24, 23.854], [5.729, 3.839, 23.434], [5.828, 2.709, 19.542], [7.48, 1.18, 22.329], [6.38, 5.934, 15.595], [9.583, 1.547, 18.078], [3.979, 2.545, 23.801], [0.422, 0.01, 18.63], [3.984, 6.425, 22.328], [9.231, 0.061, 22.04], [3.941, 6.627, 20.25], [3.978, 4.988, 23.859], [5.882, 9.285, 18.347], [2.224, 2.585, 21.849], [0.484, 4.984, 23.864], [9.226, 7.839, 21.848], [5.733, 0.062, 22.037], [7.656, 3.94, 19.304], [9.359, 5.943, 18.245], [7.463, 1.514, 20.235], [2.253, 2.626, 19.649], [2.268, 6.558, 18.209], [0.384, 3.774, 19.444], [5.733, 9.09, 23.426], [5.727, 2.588, 21.846], [5.578, 7.948, 19.751], [7.479, 4.989, 23.863], [9.15, 2.672, 19.717], [3.977, 1.353, 20.187], [0.474, 2.542, 23.804], [9.228, 3.839, 23.438], [4.11, 0.069, 18.326], [5.732, 5.309, 22.044], [0.501, 1.335, 20.246], [7.481, 6.428, 22.334], [4.027, 3.83, 20.06], [7.556, 7.47, 17.213], [2.234, 9.087, 23.426], [0.485, 6.422, 22.331], [8.7, 8.792, 16.085], [0.413, 8.972, 15.181], [2.24, 7.834, 21.842], [7.473, 2.546, 23.806], [3.988, 7.795, 23.799], [9.232, 5.312, 22.051], [2.108, 7.96, 19.734], [3.98, 1.176, 22.326], [5.509, 8.069, 16.565], [7.465, 7.066, 20.136], [5.472, 2.422, 14.633], [3.809, 9.125, 19.802], [0.489, 7.793, 23.798], [1.785, 9.054, 17.943], [2.232, 5.307, 22.041], [9.232, 9.091, 23.431], [5.44, 1.508, 18.031], [4.046, 9.56, 16.572], [0.482, 10.234, 23.857], [7.328, 5.375, 17.556], [0.666, 5.074, 17.767], [0.955, 6.239, 16.103], [2.229, 0.059, 22.038], [0.48, 1.174, 22.331], [2.23, 3.838, 23.434], [0.417, 9.122, 20.093], [5.733, 7.837, 21.842], [0.383, 3.533, 16.383], [9.218, 2.351, 16.047], [4.239, 1.722, 13.23], [2.479, 3.965, 18.032], [7.357, 6.495, 13.628], [6.745, 9.175, 15.422], [5.578, 4.236, 17.987], [2.255, 3.87, 15.306], [2.198, 1.103, 18.268], [2.064, 7.834, 16.29], [2.966, 0.962, 11.927], [3.949, 5.228, 18.659], [4.706, 4.695, 15.184], [8.717, 7.352, 14.755], [5.385, 6.707, 18.172], [6.297, 0.684, 15.278], [4.022, 9.048, 11.566], [3.821, 7.084, 15.845], [9.54, 9.007, 18.006], [8.707, 0.366, 15.827]]}, "structure_after_r2SCAN": {"cell_angstrom": [10.5, 10.5, 29.0], "elements": "O O O O O O Si O O O O Si O Si O O O O O O Si Si O O O Si O O Si Si O O Si O O O Si Si O O O Si O Si O Si O O O O O Si Si Si O O Si Si O Si O Si O Si O O O Si O O O Si O O O Hf O O O Hf Hf Hf O O O Hf Hf O O O O O O O O O O O Hf O O Hf O Hf O Hf O O Hf Hf O O Hf O O Hf Hf Hf O O O O O Hf Hf Hf O O O O O O Hf O O O Hf Hf O O Hf Hf O O O Zr Hg O Zr O O Hg O Zr O Zr Hg O O Hg O O O O", "tags": "10001101011011010100010001101011110100110100101110011000110110110010001012112222121121221212222111111221211221212112211222212111121221121112221211111111111111111111", "positions_angstrom": [[0.179, 2.877, 11.85], [0.661, 9.747, 8.112], [6.392, 0.08, 5.847], [7.056, 6.276, 7.737], [8.782, 1.058, 11.78], [6.6, 4.511, 9.701], [3.548, 4.322, 8.359], [9.118, 2.817, 13.838], [1.014, 5.761, 5.489], [1.511, 9.742, 10.69], [7.08, 4.649, 12.498], [2.032, 4.522, 5.788], [3.73, 6.517, 11.7], [6.95, 9.044, 9.816], [0.21, 8.219, 5.994], [8.516, 1.939, 9.353], [8.786, 9.761, 6.837], [3.571, 5.432, 9.484], [6.623, 9.384, 8.262], [3.448, 2.837, 9.006], [7.683, 5.137, 8.668], [4.834, 7.761, 11.686], [4.848, 4.446, 7.39], [6.923, 8.059, 5.912], [3.56, 4.6, 5.136], [10.352, 5.892, 9.419], [4.77, 4.119, 11.524], [0.083, 6.417, 7.901], [1.475, 0.112, 9.325], [8.781, 2.547, 7.862], [8.496, 8.594, 10.087], [2.3, 4.029, 11.322], [2.585, 9.9, 11.925], [5.726, 7.495, 12.99], [0.452, 0.403, 5.734], [0.154, 0.742, 13.495], [10.4, 6.648, 6.291], [6.131, 1.59, 6.415], [0.487, 4.39, 9.626], [9.937, 8.933, 12.364], [1.228, 3.154, 5.339], [1.077, 3.176, 10.559], [7.602, 1.926, 6.974], [0.953, 1.858, 6.3], [0.174, 7.058, 10.526], [5.069, 4.354, 5.783], [8.772, 5.749, 9.654], [5.849, 7.983, 10.409], [6.625, 2.404, 11.192], [2.431, 1.623, 6.91], [10.278, 2.245, 7.354], [9.774, 1.881, 12.734], [7.689, 1.344, 10.64], [3.51, 1.493, 8.102], [5.62, 2.829, 5.463], [5.017, 1.381, 7.568], [9.405, 7.86, 11.251], [6.37, 3.99, 11.242], [8.871, 6.285, 5.804], [3.549, 5.044, 11.05], [1.104, 1.713, 9.726], [7.275, 6.494, 6.146], [8.459, 6.873, 12.043], [0.279, 9.625, 13.542], [2.263, 4.556, 7.4], [8.531, 4.134, 7.73], [6.808, 0.012, 10.481], [10.399, 9.663, 6.667], [6.222, 5.468, 5.391], [3.064, 0.186, 8.911], [1.865, 9.278, 13.274], [7.186, 9.444, 6.726], [0.037, 6.667, 19.707], [3.484, 10.313, 23.464], [7.553, 3.991, 16.25], [8.837, 7.758, 19.164], [8.721, 2.667, 21.463], [6.981, 7.873, 23.419], [6.986, 10.316, 23.467], [5.232, 3.914, 23.047], [5.289, 2.763, 19.211], [6.983, 1.256, 21.942], [6.003, 6.071, 15.41], [9.114, 1.704, 17.715], [3.482, 2.62, 23.414], [-0.092, 0.146, 18.306], [3.487, 6.5, 21.941], [8.734, 0.136, 21.653], [3.463, 6.741, 19.875], [3.481, 5.064, 23.472], [5.299, 9.428, 17.958], [1.727, 2.66, 21.462], [-0.013, 5.06, 23.477], [8.729, 7.914, 21.461], [5.236, 0.137, 21.65], [7.18, 4.093, 19.034], [8.87, 6.108, 17.869], [6.944, 1.602, 19.8], [1.749, 2.751, 19.277], [1.886, 6.759, 17.822], [-0.098, 3.904, 19.102], [5.236, 9.166, 23.039], [5.23, 2.664, 21.459], [5.101, 8.06, 19.363], [6.982, 5.065, 23.476], [8.645, 2.807, 19.378], [3.55, 1.415, 19.723], [-0.023, 2.618, 23.417], [8.731, 3.915, 23.051], [3.473, 0.049, 17.966], [5.235, 5.385, 21.657], [0.004, 1.46, 19.872], [6.984, 6.504, 21.947], [3.531, 3.904, 19.745], [7.073, 7.678, 17.004], [1.737, 9.162, 23.04], [-0.012, 6.498, 21.944], [8.134, 8.978, 15.816], [0.04, 9.162, 15.088], [1.743, 7.909, 21.455], [6.976, 2.622, 23.42], [3.491, 7.871, 23.412], [8.735, 5.388, 21.664], [1.611, 8.08, 19.402], [3.483, 1.251, 21.939], [5.149, 8.066, 16.125], [6.966, 7.144, 19.736], [4.84, 3.042, 14.712], [3.302, 9.233, 19.485], [-0.008, 7.868, 23.411], [1.3, 9.221, 17.643], [1.735, 5.382, 21.654], [8.734, 9.167, 23.044], [4.77, 1.596, 17.538], [3.4, 9.27, 16.228], [-0.015, 10.309, 23.47], [6.854, 5.522, 17.339], [0.243, 5.337, 17.612], [0.664, 6.372, 15.731], [1.732, 0.134, 21.651], [-0.017, 1.25, 21.944], [1.733, 3.914, 23.047], [-0.092, 9.218, 19.756], [5.236, 7.913, 21.455], [-0.092, 3.843, 16.197], [8.832, 2.62, 15.796], [3.887, 1.998, 13.346], [2.007, 4.134, 17.724], [7.288, 6.391, 13.534], [6.243, 9.346, 15.155], [5.117, 4.278, 17.712], [1.513, 4.342, 14.864], [1.679, 1.238, 17.888], [1.705, 8.062, 15.966], [2.867, 0.982, 12.015], [3.509, 5.318, 18.351], [4.137, 5.005, 14.863], [8.462, 7.447, 14.695], [4.926, 6.773, 17.82], [6.117, 1.234, 16.004], [3.956, 9.105, 11.745], [3.46, 6.9, 15.314], [8.985, 9.241, 17.706], [8.061, 0.674, 15.452]]}, "run_times": ["melt and quench of 2 cells with the learned potential PET-MAD, 64 runs (164 atoms): 2,432 to 6,068 s each on 4 vCPUs (AMD EPYC, Intel Xeon).", "r²SCAN relaxation, 117 runs (164 atoms): 139 to 2,108 s each on 16 vCPUs (AMD EPYC, Intel Xeon).", "HSE06 single point, 2 runs (164 atoms): 415 to 482 s each on 16 vCPUs (AMD EPYC)."]}